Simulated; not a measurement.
{"formula": "Sr2ScSb2", "space_group": "Ibam", "property": "magnetic ground state among collinear orders", "method": {"name": "r²SCAN+rVV10", "program": "dft", "known_error": "On insulators without a U in our tests, it told rightly whether a magnet has a net moment or is an antiferromagnet in 124 of 135, missed measured ordered moments by 0.4 μB on average, and gave an order to 9 of 22 that really have none. Its competing phases and elements may have used any of our builds. Put on one zero, their energies agreed within 0.13 meV per atom in nine of ten, but about one magnetic run in fifty ended in another state."}, "notes": ["The moments are spins alone, and a site's is that within a sphere whose radius is about 0.4 of its atom's shortest bond.", "The values with spin–orbit coupling rest on a further run, with no atom moved and the spins started along c. All the others leave it out."], "caution": "Some of these results are doubtful; see the notes after them.", "structure": {"cell": {"a": 7.57, "b": 13.658, "c": 6.709}, "sites": [["Sr", "8j", 0.173, 0.3545, 0], ["Sc", "4a", 0, 0, 0.25], ["Sb", "8j", 0.2336, 0.1137, 0]], "relaxed_in": "r²SCAN+rVV10", "starting_structure": "a calculated one from the Alexandria database"}, "values": {"magnetic_order": "antiferromagnetic", "kind_of_order_is_decided_in_this_method": true, "net_moment_μB_per_formula_unit": 0.0, "site_moments_μB": {"Sr": [0.03, -0.03], "Sc": [0.55, -0.55]}, "with_spin_orbit": {"sizes_of_spin_moments_μB": {"Sc": 0.55}}, "without_it_on_the_same_k_points": {"sizes_of_spin_moments_μB": {"Sc": 0.54}}, "list_of_orders": [{"order": "the ground state's order (spins opposed in none of the Sc–Sc pairs at 3.35 Å, none at 7.57 Å and all at 7.81 Å)", "energy_meV_per_magnetic_atom": -5.6}, {"order": "spins opposed in none of the Sc–Sc pairs at 3.35 Å, all at 7.57 Å and half at 7.81 Å", "energy_meV_per_magnetic_atom": -4.0}, {"order": "parallel spins", "energy_meV_per_magnetic_atom": 0}, {"order": "spins opposed in half of the Sc–Sc pairs at 3.35 Å, all at 7.57 Å and half at 7.81 Å (0.3 μB on Sc)", "energy_meV_per_magnetic_atom": 92}]}, "ground_state": {"method": "r²SCAN+rVV10", "program": "dft", "energy_above_hull_meV_per_atom": 74}, "notes_on_the_results": {"notes": ["By their coarse meshes of k-points, the list's energies can be several meV off.", "Spins are parallel out to 7.57 Å, and opposed in all of the Sc–Sc pairs at 7.81 Å and in none at 8.28 Å. The spins form alternating (010) layers, 6.8 Å apart.", "This is the lowest state found from nine collinear starts. The list's distances and energies, per Sc, are from rougher runs with fewer k-points, on the structure relaxed from parallel spins. With the full k-points, and relaxed only where that promised a gain, this state lies 5.6 meV per Sc below parallel spins. Relaxing this order promised next to no gain, so its structure is the one to which the parallel start relaxed. The list leaves out further states, from +96 up.", "Calculated moments can open a gap as narrow as this crystal's in one that is really a metal, as r²SCAN's do in TaSe₂, though a real gap may also be wider."]}}